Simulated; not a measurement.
{"formula": "HfTiCSb", "space_group": "P-3m1", "property": "relaxed structure and formation energy", "method": {"name": "r²SCAN", "program": "dft", "known_error": "On compounds other than oxides and halides in our tests, it missed measured formation enthalpies by 0.06 eV per atom and volumes by 1.6% on average. Its competing phases and elements may have used any of our builds. Put on one zero, their energies agreed within 0.13 meV per atom in nine of ten, but about one magnetic run in fifty ended in another state."}, "notes": ["A learned potential took the relaxation's first steps, and DFT finished it. No distortion of lower symmetry was looked for, except any that an order of spins or orbitals brings, so the crystal may be unstable against one.", "The values with spin–orbit coupling rest on a further run, with no atom moved. All the others leave it out.", "The hull is built from a list of measured and predicted phases of these elements, in the same method. Most of those were relaxed by a learned potential and then loosely by DFT, which in a few left the potential's cell as it was.", "In our tests the cohesive energies of 22 transition metals missed by 0.4 eV per atom on average, and a compound carries its elements' errors in proportion.", "The states at the Fermi level are averaged over about 0.1 eV.", "A label such as C1 counts that element's sites, in the structure's order.", "Our list of phases has no other structure of this formula, so none was compared."], "values": {"formation_energy_eV_per_atom": -0.786, "energy_above_hull_meV_per_atom": 41, "cohesive_energy_eV_per_atom": 6.09, "band_gap_eV": 0.0, "states_at_fermi_level_per_eV_per_atom": 0.59, "unenhanced_sommerfeld_coefficient_mJ_per_K2_per_mol_of_atoms": 1.39, "density_g_per_cm3": 9.27, "volume_Å3_per_atom": 16.14, "magnetic_order": "none", "formation_energy_with_spin_orbit_eV_per_atom": -0.786, "band_gap_with_spin_orbit_eV": 0.0, "states_at_fermi_level_with_spin_orbit_per_eV_per_atom": 0.59, "dimensions_of_bonding": 3, "is_polar": false, "nearest_neighbours_Å": {"Ti–C": 2.2, "Hf–C": 2.28, "Ti–Sb": 2.87}, "neighbours": {"Hf": "3 C at 2.28 Å, 3 Sb at 2.99 Å and 9 Hf (3 at 3.10 and 6 at 3.34 Å)", "Ti": "3 C at 2.20 Å, 9 Ti (3 at 2.86 and 6 at 3.34 Å) and 3 Sb at 2.87 Å", "C1": "6 Hf at 2.28 Å [CHf₆ octahedron, angles 86 to 94°]", "C2": "6 Ti at 2.20 Å [CTi₆ octahedron, angles 81 to 99°]", "Sb": "3 Ti at 2.87 Å, 3 Hf at 2.99 Å and 6 Sb at 3.34 Å"}, "lowest_mixture_of_other_formulas": [{"formula": "HfC", "space_group": "Fm-3m", "share_of_atoms": 0.5, "formation_energy_eV_per_atom": -1.086, "structure_is_from": "the Materials Project"}, {"formula": "TiSb", "space_group": "P6_3/mmc", "share_of_atoms": 0.5, "formation_energy_eV_per_atom": -0.567, "structure_is_from": "the Materials Project"}], "energy_above_that_mixture_meV_per_atom": 41}, "structure": {"cell": {"a": 3.335, "c": 13.399}, "sites": [["Hf", "2d", "1/3", "2/3", 0.0908], ["Ti", "2d", "1/3", "2/3", 0.4209], ["C", "1a", 0, 0, 0], ["C", "1b", 0, 0, 0.5], ["Sb", "2d", "1/3", "2/3", 0.7382]], "relaxed_in": "r²SCAN", "before_relaxation": {"source": "a calculated one from the Open Quantum Materials Database", "space_group": "P-3m1", "cell": {"a": 3.333, "c": 13.518}, "sites": [["Hf", "2d", "1/3", "2/3", 0.0905], ["Ti", "2d", "1/3", "2/3", 0.4221], ["C", "1a", 0, 0, 0], ["C", "1b", 0, 0, 0.5], ["Sb", "2d", "1/3", "2/3", 0.7374]]}}, "notes_on_the_results": {"notes": ["Through its 3 C, Hf shares edges with 3 Hf, and corners with 9 Hf (Hf–C–Hf 94 to 180°). Through its 3 C, Ti shares edges with 3 Ti, and corners with 9 Ti (Ti–C–Ti 99 to 180°). That count leaves out Sb.", "The formation energy is relative to hcp Hf, ω-Ti (lower in r²SCAN than its usual form), graphite and rhombohedral Sb.", "No lower state came from starting with parallel or opposed spins."]}, "run_times": {"relaxation_and_ground_state": ["The learned potential PET-MAD, first guess at the structure, which DFT may not use (8 atoms): 9 s on 4 vCPUs (Intel Xeon).", "r²SCAN single point, 9 runs: from 6 s (8 atoms, 288 k-points, light settings) to 23 s (16 atoms, 144 k-points, spin-polarised, light settings) on 4 vCPUs (Intel Xeon), summing to 2.0 min.", "r²SCAN single point, 2 runs (16 atoms, spin-polarised, light settings): 28 s (162 k-points) and 36 s (144 k-points) on 16 vCPUs (Intel Xeon).", "r²SCAN relaxation, 2 runs (8 atoms): 8 s (363 k-points, 6 steps) and 12 s (900 k-points, 4 steps) on 16 vCPUs (Intel Xeon).", "r²SCAN single point with band energies (8 atoms, 432 k-points, bands at 192 k-points): 12 s on 16 vCPUs (Intel Xeon).", "r²SCAN single point with density of states (8 atoms, 225 k-points, 1,800-point k-mesh for the density of states): 12 s on 4 vCPUs (Intel Xeon).", "r²SCAN+SOC single point with density of states (8 atoms, 225 k-points, 1,800-point k-mesh for the density of states): 27 s on 16 vCPUs (Intel Xeon).", "Together these used 42 vCPU-minutes."]}}